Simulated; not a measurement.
{"formula": "Mg2CdTe3", "space_group": "Cc", "property": "Seebeck coefficient against doping and temperature", "of": {"carriers": "holes"}, "method": {"name": "Boltzmann equation at a constant relaxation time, on r²SCAN's bands with spin–orbit coupling and without rVV10", "program": "The DFT code and BoltzTraP2 26.3.1"}, "notes": ["BoltzTraP2 interpolated the bands from 189 k-points that symmetry leaves distinct, and misses further points near the edges by about 2 meV.", "Each mass is that of one parabolic band with as many holes and the same conductivity or Seebeck coefficient.", "The values without an axis are for grains of all orientations side by side. In so low a symmetry the axes are the conductivity's principal ones, which are found anew at each doping and temperature.", "While one sign of carrier conducts, the coefficient depends on how the relaxation time changes with energy, and not on its length. The second set of values has scattering in proportion to the density of states, which in doped crystals missed measurements by more, nearly always falling short, and sometimes had the wrong sign.", "The highest power factor is sought among the dopings of 10¹⁷ to 10²¹ per cm³ that give the coefficient the carriers' own sign, and leave the Fermi level within 0.5 eV of the gap.", "Doping only moves the Fermi level in the static crystal's bands, which is crude at 10²¹ per cm³. Phonon drag and polarons are left out, and whether the crystal can be so doped or so heated isn't calculated.", "The remaining notes are on the crystal's structure and ground state.", "The gap in r²SCAN+rVV10 is typically 20 to 30% too narrow, by our tests.", "With spin–orbit coupling a gap in r²SCAN+rVV10 is usually too narrow, so it needn't be nearer the real one than the gap without."], "caution": "Some of these results are doubtful; see the notes after them.", "structure": {"cell": {"a": 7.914, "b": 13.713, "c": 7.921, "beta": 109.45}, "sites": [["Mg", "4a", 0, 0.0831, 0], ["Mg", "4a", 0.0017, 0.2495, 0.5001], ["Cd", "4a", 0.0016, 0.4161, 1.0007], ["Te", "4a", 0.3733, 0.0853, 0.122], ["Te", "4a", 0.3748, 0.2524, 0.6272], ["Te", "4a", 0.3806, 0.4166, 0.1272]], "relaxed_in": "r²SCAN+rVV10", "starting_structure": "a calculated one from the Alexandria database"}, "values": {"net_doping_per_cm3": [1e+18, 1e+19, 1e+20, 1e+21], "seebeck_coefficient_microvolt_per_K": {"300 K": [527, 331, 150, 45], "600 K": [622, 425, 234, 82], "900 K": [677, 479, 284, 111]}, "seebeck_coefficient_with_scattering_by_density_of_states_microvolt_per_K": {"300 K": [469, 275, 106, 17], "600 K": [562, 365, 176, 36], "900 K": [615, 417, 223, 58]}, "seebeck_coefficient_by_axis_microvolt_per_K": {"best conducting": {"300 K": [526, 330, 150, 45], "600 K": [623, 425, 234, 84], "900 K": [678, 480, 285, 115]}, "second": {"300 K": [527, 330, 150, 48], "600 K": [624, 426, 235, 85], "900 K": [680, 482, 287, 111]}, "third": {"300 K": [529, 332, 151, 41], "600 K": [621, 423, 231, 74], "900 K": [672, 474, 279, 105]}}, "conductivity_over_relaxation_time_1e18_per_ohm_m_s": {"300 K": [0.034, 0.34, 3.3, 28], "600 K": [0.031, 0.31, 3.1, 26], "900 K": [0.029, 0.29, 2.8, 24]}, "conductivity_over_relaxation_time_by_axis_1e18_per_ohm_m_s": {"best conducting": {"300 K": [0.035, 0.35, 3.4, 29], "600 K": [0.033, 0.32, 3.2, 27], "900 K": [0.03, 0.3, 2.9, 25]}, "second": {"300 K": [0.034, 0.34, 3.3, 28], "600 K": [0.031, 0.31, 3.1, 27], "900 K": [0.029, 0.29, 2.8, 24]}, "third": {"300 K": [0.033, 0.33, 3.2, 26], "600 K": [0.03, 0.3, 3.0, 24], "900 K": [0.027, 0.27, 2.7, 22]}}, "fermi_level_below_the_valence_band_top_eV": {"300 K": [-0.09, -0.03, 0.05, 0.24], "600 K": [-0.24, -0.12, 0.01, 0.23], "900 K": [-0.42, -0.24, -0.05, 0.21]}, "conductivity_mass_in_electron_masses": {"300 K": [0.83, 0.83, 0.85, 1.0], "600 K": [0.9, 0.9, 0.92, 1.1], "900 K": [0.99, 0.99, 1.0, 1.2]}, "seebeck_mass_in_electron_masses": {"300 K": [1.3, 1.3, 1.3, 1.5], "600 K": [1.4, 1.4, 1.4, 1.4], "900 K": [1.4, 1.4, 1.4, 1.4]}, "highest_power_factor_over_relaxation_time_1e10_W_per_m_K2_s": {"300 K": 7.6, "600 K": 21, "900 K": 33}, "doping_at_that_power_factor_per_cm3": {"300 K": 1e+20, "600 K": 4e+20, "900 K": 5e+20}, "seebeck_coefficient_at_that_power_factor_microvolt_per_K": {"300 K": 130, "600 K": 137, "900 K": 158}, "gap_of_these_bands_eV": 2.19}, "ground_state": {"method": "r²SCAN+rVV10", "program": "dft", "energy_above_hull_meV_per_atom": 2, "magnetic_order": "none"}, "notes_on_the_results": {"notes": ["The bands have a gap of 2.19 eV, against a gap of 2.45 eV without spin–orbit coupling.", "Within 0.3 eV of their top, the valence bands have maxima at Γ (one valley, shared by 2 bands)."], "on_the_method": {"known_error": "In our only tests with gaps over 1 eV in r²SCAN, on three oxides and TiCoSb, whose gaps reach 2.2 eV, it fell short of all 14 measured coefficients, typically by a third."}}, "run_times": {"this_property": ["r²SCAN single point, 2 runs (12 atoms): 36 s (3×3×3 k-mesh) and 56 s (96 k-points) on 4 vCPUs (Intel Xeon Platinum 8488C).", "r²SCAN single point with band energies, 2 runs (12 atoms, 3×3×3 k-mesh): 12 s (bands at 5 k-points) and 37 s (bands at 80 k-points) on 4 vCPUs (AMD EPYC 9R45).", "r²SCAN+SOC single point with band energies, 4 runs (12 atoms, 3×3×3 k-mesh): from 21 s (bands at 5 k-points) to 2.2 min (bands at 119 k-points) on 16 vCPUs (AMD EPYC), summing to 4.3 min.", "BoltzTraP2, band interpolation and Boltzmann transport (12 atoms, 22 bands, 189 irreducible k-points): 19 s on 4 vCPUs (AMD EPYC).", "BoltzTraP2, band interpolation and search for valleys (12 atoms, 22 bands, 189 irreducible k-points): 9 s on 4 vCPUs (AMD EPYC).", "Together these used 80 vCPU-minutes."]}}